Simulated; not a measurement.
{"formula": "VOF2", "space_group": "C2", "property": "relaxed structure and formation energy", "method": {"name": "r²SCAN+U (U = 1 eV on V)", "program": "dft", "known_error": "On oxides and halides with a U in our tests, it missed measured formation enthalpies by 0.03 eV per atom and volumes by 1% on average. Its competing phases and elements may have used any of our builds. Put on one zero, their energies agreed within 0.13 meV per atom in nine of ten, but about one magnetic run in fifty ended in another state."}, "notes": ["The hull is built from a list of measured and predicted phases of these elements, in the same method. Most of those were relaxed by a learned potential and then loosely by DFT, which in a few left the potential's cell as it was.", "The energies of the metals with a U, and of O₂, F₂ and Cl₂, each have a shift that is fitted to measured formation enthalpies.", "In our tests on fluorides of Cr and Co, the method favoured the metal's higher valence by about 0.2 eV per metal atom, which bears on the energy above the hull.", "A label such as V1 counts that element's sites, in the structure's order.", "The formation energy is relative to V's fitted energy, O₂'s fitted energy and F₂'s fitted energy.", "In our tests on five chlorides and bromides, the gap in r²SCAN with a U was up to 1.5 eV too narrow. We have tested no fluoride, whose gap may be several eV too narrow.", "r²SCAN+U can choose the wrong magnetic order, or give one to a crystal that really has none.", "A U can give moments to a compound with one d electron that really has none, as it does the metal SrVO₃, and VO₂, whose ions really pair."], "caution": "Some of these results are doubtful; see the notes after them.", "structure": {"cell": {"a": 22.572, "b": 5.09, "c": 5.312, "beta": 101.2}, "sites": [["V", "4c", 0.081, 0, 0.1266], ["V", "4c", 0.0853, 0.4887, 0.6225], ["V", "4c", 0.2486, 0.4994, 0.7305], ["O", "4c", 0.0697, 0.8231, 0.364], ["O", "4c", 0.0981, 0.2425, 0.8148], ["O", "4c", 0.2367, 0.2592, 0.5209], ["F", "2a", 0, 0.1342, 0], ["F", "2b", 0, 0.4265, 0.5], ["F", "4c", 0.0624, 0.7398, 0.8588], ["F", "4c", 0.1019, 0.3252, 0.3139], ["F", "4c", 0.1662, 0.926, 0.1538], ["F", "4c", 0.1664, 0.6302, 0.6818], ["F", "4c", 0.2342, 0.3114, 0.0264]], "relaxed_in": "r²SCAN+U (U = 1 eV on V)", "before_relaxation": {"source": "a calculated one from the Materials Project", "space_group": "C2", "cell": {"a": 23.214, "b": 5.211, "c": 5.397, "beta": 101.51}, "sites": [["V", "4c", 0.0815, 0, 0.1167], ["V", "4c", 0.0851, 0.4915, 0.6133], ["V", "4c", 0.2491, 0.4995, 0.7327], ["O", "4c", 0.072, 0.8128, 0.3551], ["O", "4c", 0.0961, 0.2439, 0.8122], ["O", "4c", 0.239, 0.252, 0.5265], ["F", "2a", 0, 0.1248, 0], ["F", "2b", 0, 0.4341, 0.5], ["F", "4c", 0.0633, 0.7444, 0.8465], ["F", "4c", 0.1014, 0.3193, 0.3102], ["F", "4c", 0.1662, 0.933, 0.1457], ["F", "4c", 0.1668, 0.6167, 0.6773], ["F", "4c", 0.2355, 0.3073, 0.0305]]}}, "values": {"formation_energy_eV_per_atom": -2.859, "energy_above_hull_meV_per_atom": 21, "band_gap_eV": 1.3, "gap_is_direct": false, "least_direct_gap_eV": 1.31, "density_g_per_cm3": 3.49, "volume_Å3_per_atom": 12.47, "magnetic_order": "ferrimagnetic", "kind_of_order_is_decided_in_this_method": false, "net_moment_μB_per_formula_unit": 0.33, "dimensions_of_bonding": 3, "is_polar": true, "nearest_neighbours_Å": {"V–O": 1.61, "V–F": 1.92}, "neighbours": {"V1 and V2": "2 O (1 at 1.61 and 1 at 2.16 to 2.17 Å) and 4 F at 1.93 to 1.94 Å [VO₂F₄ octahedron, uneven bonds, angles 80 to 101°]", "V3": "2 O at 1.64 and 1.95 Å and 4 F (1 at 1.92, 2 at 1.94 and 1 at 2.04 Å) [VO₂F₄ octahedron, uneven bonds, angles 82 to 99°]", "O1, O2 and O3": "2 V (1 at 1.61 to 1.64 and 1 at 1.95 to 2.17 Å) (154 to 160° apart)", "F1, F2, F3, F4, F5, F6 and F7": "2 V at 1.92 to 2.04 Å (137 to 161° apart)"}, "shortest_distances_of_other_pairs_Å": {"V–V": 3.54}, "lowest_mixture_of_other_formulas": [{"formula": "V4O5F7", "space_group": "P1", "share_of_atoms": 0.5, "formation_energy_eV_per_atom": -2.772, "structure_is_from": "the Materials Project"}, {"formula": "V4O3F9", "space_group": "P1", "share_of_atoms": 0.5, "formation_energy_eV_per_atom": -2.96, "structure_is_from": "the Materials Project"}], "energy_above_that_mixture_meV_per_atom": 6}, "measured": ["Measured on VOF2 (phase not stated): density 3.396 g/cm³ (293 K, pycnometry)."], "notes_on_the_results": {"notes": ["DFT reaches this structure both by itself and after a learned potential has taken the relaxation's first steps. No distortion of lower symmetry was looked for, except any that an order of spins or orbitals brings, so the crystal may be unstable against one.", "Through its 2 O and 4 F, each V shares corners with 6 V (V–F/O–V 137 to 161°).", "The crystal lies 21 meV per atom above another structure of this formula, one from our own calculations in space group Cc. That structure has a formation energy of −2.880 eV per atom and 12.3 Å³ per atom, and is listed with 8 atoms in its primitive cell. On its own mesh of k-points, that structure's gap is 1.3 eV in r²SCAN+U (a full calculation may find another magnetic order, and a gap that differs by about 1 eV).", "The magnetic order is undecided, since the lowest states are too close to rank with confidence.", "Occupations of the d shells' natural orbitals, out of 1 for each spin, with U = 1 eV on V: V1, majority 0.98, 0.35, 0.29, 0.28, 0.19 and minority 0.31, 0.22, 0.21, 0.18, 0.08; V2, majority 0.98, 0.35, 0.29, 0.28, 0.19 and minority 0.31, 0.22, 0.21, 0.18, 0.08; V3, majority 0.95, 0.36, 0.31, 0.28, 0.21 and minority 0.29, 0.21, 0.20, 0.18, 0.08.", "The electrons with a U may settle in several states, and this is the lowest that a search found in this cell.", "The band gap is indirect, from a point near k = (1, 0.34, 0) to a point near k = (0.17, 0, −0.17). Both edges of the gap belong to the majority spin. The least direct gap within one spin lies at a point near k = (1.13, 0, −0.17). Here k is in the reciprocal axes of the conventional cell."]}, "run_times": {"relaxation_and_ground_state": ["The learned potential PET-OMat, first guess at the structure, which DFT may not use (24 atoms): 12 s on 4 vCPUs (Intel Xeon).", "r²SCAN+U single point, 51 runs (spin-polarised): from 8 s (24 atoms, 35 k-points, light settings) to 3.3 min (48 atoms, 80 k-points) on 16 vCPUs, summing to 22 min.", "r²SCAN+U single point, 10 runs (24 atoms): from 20 s (35 k-points, light settings) to 62 s (35 k-points, spin-polarised, light settings) on 4 vCPUs (Intel Xeon), summing to 7.1 min.", "r²SCAN+U search for the lowest filling of the orbitals, 3 runs (24 atoms, 9 k-points, spin-polarised, light settings): 41 to 85 s each on 4 vCPUs (Intel Xeon), summing to 3.5 min.", "r²SCAN+U relaxation, 3 runs (spin-polarised): from 25 s (24 atoms, 25 k-points, 6 steps) to 55 s (48 atoms, 16 k-points, 6 steps) on 16 vCPUs (Intel Xeon), summing to 1.9 min.", "r²SCAN+U single point with band energies, 2 runs (24 atoms, 160 k-points, spin-polarised): 66 s (bands at 79 k-points) and 1.8 min (bands at 42 k-points) on 16 vCPUs (Intel Xeon).", "Together these used 8.0 vCPU-hours."]}}